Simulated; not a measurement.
{"formula": "Na2TiOS2", "space_group": "P2_1/c", "property": "electronic permittivity and Born charges", "method": {"name": "HSE06 perturbation theory, with the ions held, on the structure from r²SCAN", "program": "dft", "known_error": "In our tests of HSE06 on 19 crystals without moments, the electronic permittivity was typically 2% from the measured one, and at worst 35% too low."}, "notes": ["The indices and the reflectance, at normal incidence, hold well below the gap and above the vibrations, and the polarisability is by Clausius and Mossotti's relation. A single permittivity is a mean over directions, and the single index and the reflectance follow from the mean electronic permittivity. The principal indices are listed lowest first, and the birefringence is their spread.", "Tensors have x along a and y in the plane of a and b, and a Born tensor is that of the atom at its site's listed position, with a row for each direction of the field. An element's sites are numbered in the structure's order.", "The structure's stability wasn't tested in HSE06.", "The remaining notes are on the crystal's structure and ground state.", "The gap in r²SCAN is typically 20 to 30% too narrow, by our tests."], "structure": {"cell": {"a": 6.862, "b": 13.588, "c": 5.739, "beta": 113.26}, "sites": [["Na", "4e", 0.1041, 0.1384, 0.0448], ["Na", "4e", 0.2866, 0.5573, 0.1483], ["Ti", "4e", 0.4776, 0.1835, 0.6592], ["O", "4e", 0.4819, 0.7074, 0.1366], ["S", "4e", 0.1372, 0.1434, 0.5574], ["S", "4e", 0.3088, 0.5583, 0.6486]], "relaxed_in": "r²SCAN", "starting_structure": "a calculated one from the Materials Project"}, "values": {"electronic_permittivity": 3.75, "refractive_index": 1.94, "principal_refractive_indices": [1.866, 1.938, 2.002], "birefringence": 0.136, "reflectance_below_the_gap": 0.102, "electronic_polarisability_Å3_per_formula_unit": 14.0, "electronic_permittivity_tensor": [[3.9, 0, 0.21], [0, 3.76, 0], [0.21, 0, 3.59]], "born_charges_e": [{"site": "Na1", "mean": 1.16, "tensor": [[1.14, 0.15, 0], [-0.06, 1.17, -0.02], [0.05, 0.09, 1.18]]}, {"site": "Na2", "mean": 1.14, "tensor": [[1.13, -0.23, 0], [-0.12, 1.16, -0.06], [-0.03, -0.16, 1.12]]}, {"site": "Ti", "mean": 3.53, "tensor": [[3.21, -0.74, -0.36], [0.19, 3.61, -0.54], [-0.27, 0.42, 3.76]]}, {"site": "O", "mean": -2.39, "tensor": [[-1.32, 0.55, 1.24], [0.7, -2.59, -2.04], [1.1, -1.72, -3.26]]}, {"site": "S1", "mean": -1.66, "tensor": [[-2.47, -0.43, -0.33], [-0.29, -1.2, -0.11], [-0.47, -0.18, -1.29]]}, {"site": "S2", "mean": -1.77, "tensor": [[-1.67, -0.76, -0.54], [-0.68, -2.14, -0.62], [-0.38, -0.43, -1.5]]}]}, "ground_state": {"method": "r²SCAN", "program": "dft", "energy_above_hull_meV_per_atom": 0, "magnetic_order": "none"}, "run_times": {"this_property": ["HSE06 single point (24 atoms, 10 k-points): 26 s on 16 vCPUs (Intel Xeon).", "HSE06 DFPT permittivity and Born charges with their ground state (24 atoms, 10 k-points, further k-points of its own for the field's response): 99 s on 32 vCPUs (Intel Xeon).", "Together these used 60 vCPU-minutes."]}}